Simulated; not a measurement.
{"formula": "Zn2MoO4(TeO3)", "space_group": "P2_1", "property": "point defect", "of": {"defect": "interstitial H"}, "method": {"name": "r²SCAN supercell at one k-point, searched from several starting structures in PBEsol, corrected for its size, and set against HSE06's band edges", "program": "VASP 6.6.1, with our DFT code for the band edges and the permittivity, and pydefect 0.10.1 for the correction"}, "notes": ["Charges from +1 to −1 were calculated, in a supercell of 66 atoms whose images lie 9.6 Å apart. There, at one mean-value k-point, away from Γ, VASP relaxed eleven defect structures with PBEsol, and then, with r²SCAN, the best at each charge that the defect held. A relaxation stops, often at its first step in the second functional, once it is predicted to gain under 4 meV more in the first or 8 meV in the second, and that gain is counted. One that runs out of steps may have up to 50 meV left. The size correction (after Kumagai and Oba) uses a static permittivity of 9.0 to 11.9 by axis.", "Only its likeliest places were calculated, so a lower one may have been missed. Only the nearest neighbours are listed, so longer bonds may be left out. In such a compound of Mo, HSE06's gap may be too wide as well as too narrow, and the levels' depths err with it. The edges' error also passes into the formation energies of charged states, and of those with a shallow or localised carrier.", "The remaining notes are on the crystal's structure and ground state.", "In a wide-gap oxide of Ti, V, Nb, Ta, Mo or W, the gap in r²SCAN is typically 0 to 15% below the measured edge of absorption, by our tests."], "caution": "Some of these results are doubtful; see the notes after them.", "values": {"host_band_gap_eV": 4.8, "stable_charges": [1, 0, -1], "transition_levels": [{"charges": "+1/0", "above_valence_band_eV": 3.47, "below_conduction_band_eV": 1.33, "kind": "electron localised at the defect"}, {"charges": "0/-1", "above_valence_band_eV": null, "below_conduction_band_eV": null}], "formation_energy_with_fermi_level_at_valence_band_top_eV": {"+1": -2.25, "0": 1.23, "-1": 5.44}, "formation_energy_with_fermi_level_in_mid_gap_eV": 0.15, "growth_for_these_energies": {"favours_the_defect": "most", "chemical_potentials_from_elements_at_0_K_eV": {"H": -0.71}, "in_equilibrium_with": ["H₂ gas at 1000 K and 1 bar"]}, "unpaired_electrons": {"+1": 0, "0": 1, "-1": 0}, "capture_of_a_carrier": {"charge_before": 0, "captures": "hole", "zero_phonon_line_eV": 3.47, "relaxation_energy_eV": 0.92, "mean_phonon_energy_meV": 78, "huang_rhys_factor": 11.7, "classical_barrier_to_nonradiative_capture_eV": 1.78, "emission_peak_if_radiative_eV": 2.55, "emission_width_at_300_K_eV": 0.66}}, "structure": {"cell": {"a": 5.163, "b": 8.43, "c": 7.267, "beta": 99.53}, "sites": [["Zn", "2a", 0.0233, 0, 0.2616], ["Zn", "2a", 0.4476, 0.176, 0.9859], ["Mo", "2a", 0.4227, 0.67, 0.4832], ["Te", "2a", 0.0141, 0.8886, 0.8574], ["O", "2a", 0.1882, 0.346, 0.954], ["O", "2a", 0.2057, 0.6972, 0.8689], ["O", "2a", 0.2212, 0.5204, 0.5522], ["O", "2a", 0.2454, 0.8484, 0.4473], ["O", "2a", 0.2522, 0.9891, 0.0487], ["O", "2a", 0.2872, 0.1935, 0.3453], ["O", "2a", 0.4966, 0.1096, 0.7337]], "relaxed_in": "r²SCAN", "starting_structure": "a measured one from the Crystallography Open Database"}, "ground_state": {"method": "r²SCAN", "program": "our DFT code", "energy_above_hull_meV_per_atom": 0, "magnetic_order": "none"}, "notes_on_the_results": {"notes": ["Aligned by the mean electrostatic potential, HSE06's valence-band top lies 0.64 eV below r²SCAN's, and its conduction-band bottom 0.35 eV above r²SCAN's, whose gap is 3.81 eV with the supercell's settings. These values leave out spin–orbit coupling, which hardly changes the ground state's gap. Unless it is said below, a deep level stays put while those edges move, so its depth changes by that edge's shift.", "At the level (+1/0) the electron is localised on a single Mo (one with 4 O neighbours). Its energy is taken from the orbital that it fills, in the distorted cell with that orbital empty, since r²SCAN would spread it out, and moves with the conduction-band bottom from r²SCAN to HSE06. The level (0/−1) isn't settled, since if the localised electron comes out too deep, it comes out too near the conduction band. The crossing (+1/−1) doesn't depend on that, and lies 3.84 eV above the valence-band top.", "At a charge of +1, it has 1 O at 0.99 Å. At a charge of −1, it has 1 O at 0.97 Å, and 3 O atoms have moved 0.7 to 0.8 Å off their sites. At a charge of 0 the defect has the localised electron. 66% of its orbital is on one Mo, with 21% in all on three O nearby. The Mo's 4 bonds to O, of 1.74 to 1.85 Å, lengthen by between 0.03 and 0.12 Å. Another bond of 2.18 Å, between one O and one Te, shortens by 0.18 Å.", "At a charge of 0 the defect can capture a hole from the valence-band top, which frees 3.47 eV. The atoms then move, by 2.7 amu^½ Å in mass-weighted distance, and give 0.92 eV to phonons, so the emission peaks at 2.55 eV. Of that relaxation, 0.29 eV is the correction for the cell's size, mostly for the ions' polarisation beyond it. The motion and its forces are only those within the cell. By the forces that set off that motion, the phonons' mean energy is 78 meV, and so the Huang–Rhys factor is 12. That makes the band 0.63 eV wide at half its height in the cold, and 0.66 eV at 300 K. The two states' parabolas cross 1.8 eV up, which is the classical barrier to capture without light. Any error in HSE06's gap passes into these energies. Stiff modes rule the phonons' mean energy, so the Huang–Rhys factor is a lower bound. The hole is taken from its band's edge, though by this method it first traps itself in this crystal, by 0.62 eV, which would lower the zero-phonon line by as much. In our tests in GaN, this method's emission peaks were 0.15 to 0.9 eV too low.", "In r²SCAN the lowest state at a charge of −1 came from the proton's own structure, and lies 0.05 eV below the best from the other starting structures. From +1 to that state the H stays bonded to O, and one Te–O bond lengthens from 2.13 to 2.87 Å.", "H is bonded at −1 as it is at +1, so it isn't a hydride there, and the two electrons are on the host. By this method an electron also traps itself in the perfect crystal, by 0.65 eV, so no more than the rest of its depth binds it to the defect.", "These numbers aren't settled, and are only for information. Counted from the valence-band top, the runs put the level (0/−1) at 4.22 eV.", "H₂ is taken as no richer than at 1000 K and 1 bar, and all else is at 0 K. Steam and hydrogen's other gaseous compounds are counted only as solids at 0 K, so in a crystal that hydrogen reduces easily the true formation energy is higher. With the Fermi level less than 2.25 eV above the valence-band top its energy is below zero, so it would form until it had pushed the Fermi level back."], "on_the_method": {"known_error": "This sort of defect wasn't checked systematically, but donors' levels deeper than 0.1 eV were 0.4 eV from measured ones on average, and anion vacancies' 0.6 eV; formation energies were 0.5 eV off for Schottky and Frenkel pairs, nearly all in halides, and a like calculation of neutral oxygen vacancies was 0.8 eV off."}}, "run_times": {"this_property": ["Our DFT code, r²SCAN single point (22 atoms, 36 k-points): 15 s on 4 vCPUs (AMD EPYC).", "Our DFT code, HSE06 single point with band energies (22 atoms, 20 k-points, bands at 1 k-point): 78 s on 16 vCPUs (AMD EPYC).", "Our DFT code, r²SCAN single point with band energies (22 atoms, 72 k-points, bands at 4 k-points): 12 s on 16 vCPUs (AMD EPYC).", "Our DFT code, r²SCAN DFPT Γ-point phonons, permittivity and Born charges with their ground state (22 atoms, 36 k-points, further k-points of its own for the field's response): 92 s on 16 vCPUs (AMD EPYC).", "pydefect, finite-size charge corrections, 20 runs: 2 to 4 s each on 4 vCPUs (AMD EPYC), summing to 53 s.", "Its runs, timed or not, include those on the perfect crystal, and any on an element, but not those behind its hull of competing phases."]}}